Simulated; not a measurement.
{"formula": "La7RhCl12", "space_group": "R-3", "property": "orbital make-up of the electronic states", "method": {"name": "r²SCAN+rVV10, with Löwdin's projections of the states", "program": "our DFT code", "known_error": "In our tests on 61 crystals, our DFT code and VASP agreed within 0.05 eV on a centre and 1 point on a share nine times in ten, but another choice of orbitals often changes a share by 10 to 60% of itself, and typically moves a centre by 0.1 eV, or by 0.3 for an early metal's d and 0.7 for a metal's p."}, "notes": ["Our DFT code projects the states on free atoms' orbitals, made orthogonal by Löwdin's method, and our own script averages over energy, so counts and shares are approximate.", "A shell's centre is the mean energy of the middle 80% of its filled states, over all its element's atoms, and its marks are the means around their 10% and 90% points. Its count includes its share of the bonds, so a formally empty shell has one too.", "Energies are from the valence-band top, and states are counted down to −12 eV, or −17 for La 5d and Cl 3p. A shell may have gaps between its marks, so its centre is a mean and needn't be a level. Weight in a distant band can pull a mark far out, and the centre too.", "The shares of the highest filled and the lowest empty state are means over any states that are degenerate with them. Those within 0.3 eV can differ, since a flatter band nearby can outweigh that state.", "The rest of the states lies in shells that aren't named, such as most elements' outer s, or in no orbital, as between the atoms. Most metals' empty p shells aren't projected on, so their neighbours' counts and shares take in part of that weight.", "The d shell of La is wide enough to take in part of the neighbours' states, so its weight in the filled states can be too high.", "The f shell of La is empty in the free atom, so its count is mixed in from other states, and its weight in the filled states depends much on the projection.", "r²SCAN puts the empty f levels of La too low, so their share of the lowest empty states can be too high."], "caution": "The crystal's structure or ground state is in some doubt; see the notes after the results.", "values": {"filled_shells": {"La 5d": {"electrons_per_atom": 1.7, "centre_eV": -3.33, "lower_mark_eV": -6.7, "upper_mark_eV": -0.1}, "La 4f": {"electrons_per_atom": 0.2, "centre_eV": -3.34, "lower_mark_eV": -6.2, "upper_mark_eV": -0.1}, "Rh 4d": {"electrons_per_atom": 8.0, "centre_eV": -3.09, "lower_mark_eV": -3.3, "upper_mark_eV": -2.8}, "Cl 3p": {"electrons_per_atom": 5.4, "centre_eV": -6.08, "lower_mark_eV": -6.8, "upper_mark_eV": -5.5}}, "shares_within_0.3_eV_of_the_valence_band_top_percent": {"La 5d": 75, "La 4f": 7, "Cl 3p": 4, "the rest": 14}, "shares_within_0.3_eV_of_the_conduction_band_bottom_percent": {"La 4f": 58, "La 5d": 34, "Cl 3p": 4, "Rh 4d": 1, "the rest": 4}, "shares_of_the_highest_filled_state_percent": {"La 5d": 70, "La 4f": 11, "Cl 3p": 4, "the rest": 15}, "shares_of_the_lowest_empty_state_percent": {"La 5d": 65, "La 4f": 18, "Cl 3p": 7, "Rh 4d": 4, "the rest": 6}}, "structure": {"cell": {"a": 14.844, "c": 10.549}, "sites": [["La", "3a", 0, 0, 0], ["La", "18f", 0.0325, 0.1698, 0.3479], ["Rh", "3b", 0, 0, 0.5], ["Cl", "18f", 0.021, 0.5707, 0.161], ["Cl", "18f", 0.0357, 0.166, 0.8369]], "relaxed_in": "r²SCAN+rVV10", "starting_structure": "a calculated one from the Alexandria database"}, "ground_state": {"method": "r²SCAN+rVV10", "program": "our DFT code", "energy_above_hull_meV_per_atom": 119, "magnetic_order": "none"}, "notes_on_the_results": {"notes": ["The remaining notes are on the crystal's structure and ground state.", "Started from a learned potential's guess instead, DFT relaxes the crystal into another form, with space group R-3 and 31.34 Å³ per atom, which is 6 meV per atom lower, and which the energy above the hull doesn't count.", "In r²SCAN+rVV10, a gap as narrow as this crystal's is often half the real one, or less."]}, "run_times": {"this_property": ["Our DFT code, r²SCAN+rVV10 single point with density of states (20 atoms, 4×4×4 k-mesh, 7×7×7 k-mesh for the density of states): 73 s on 16 vCPUs (Intel Xeon)."]}}